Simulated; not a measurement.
{"material": "P6/mmm TaB₂(0001) on Pm-3m NbIr₃(111)", "family": "joints between two conductors", "design": {"substrate": "NbIr3", "film": "TaB2", "fit": 1}, "method": "One abrupt interface between two stoichiometric slabs in vacuum, at 0 K, with the film strained to the substrate. Indices are on the axes of each space group's standard setting. Each crystal was relaxed beforehand in r²SCAN+rVV10 in VASP. The learned potential PET-MAD ranked its faces and endings, and with D3 chose the arrangement, and but for magnetic metals and some other magnets set the film's thinning and inner displacements and each slab's far face, which DFT holds as they are. r²SCAN+rVV10 in our DFT code (PAW, 480 eV, dipole correction) relaxed up to 6 Å on each side of the interface, and the same atoms of each slab alone, for up to three pairs of endings. The values are those of the pair with the highest work of separation less the cost of its two cuts, which is the potential's less what the bare slabs gain in DFT.", "check_against_measurements": {"summary": "The works were compared with published values for 30 pairs. The 6 pairs of solid elements, whose values rest on estimated surface energies, were 0.27 J/m² off (root mean square), but the 24 of a metal on a carbide, nitride or boride, mostly measured as liquid drops and then raised by 28% (the median by which the solid metals' calculated surface energies exceed their liquids' measured surface tensions), were 1.3 J/m² too high on average, and their differences hardly beat predicting none (1.15 against 1.26 J/m²). The work functions of 41 faces, nearly all of elements, were 0.31 eV off, and 0.11 eV too low on average. Works between other compounds, and the distance, are unchecked. About a fifth of the library was added after this comparison: most of its magnets, ordered alloys and semimetals, every crystal of over 24 atoms, and those with Pr, Nd or a noble gas.", "properties": {"work of separation": {"bar": "missed, with an error in a change of 1.18 J/m², against a bar of 0.45 and 1.44 for predicting no change", "least_change_taken_as_resolved": "1.45 J/m²"}, "contact potential": {"bar": "missed, with an error in a change of 0.41 eV, against a bar of 0.30 and 0.82 for predicting no change", "least_change_taken_as_resolved": "0.45 eV"}}}, "warnings": ["Nothing tests how far the two crystals would react in time, or whether this interface could be grown. Other faces, endings or oxygen contents can give very different values."], "substrate": {"formula": "NbIr3", "space_group": "Pm-3m", "lattice_lengths_A": [3.888, 3.888, 3.888], "face": "(111)", "cells_in_the_ending": 1, "outer_planes_before_relaxing": "NbIr₃, NbIr₃ at 2.2 Å", "on_the_relaxed_bare_face": "each element's outermost atom lies at a depth of 0.0 Å for Ir and 0.0 Å for Nb", "bare_work_function_eV": 5.35}, "film": {"formula": "TaB2", "space_group": "P6/mmm", "lattice_lengths_A": [3.082, 3.082, 3.31], "face": "(0001)", "cells_in_the_ending": 1, "outer_planes_before_relaxing": "Ta, B₂ at 1.7 Å", "on_the_relaxed_bare_face": "each element's outermost atom lies at a depth of 0.0 Å for Ta and 1.5 Å for B", "note": "The lattice lengths are the unstrained crystal's, and the bare levels the strained film's.", "bare_work_function_eV": 4.9}, "fit": "3 cells of TaB₂(0001) on 1 of NbIr₃(111), with [01-10] along [10-1], in 26.2 Å² and 60 atoms; the film is strained by +3.0% and +3.0% in the plane and −1.7% along its normal", "values": {"work_of_separation_J_per_m2": 5.92, "shortest_distance_across_A": 2.51, "contact_potential_eV": -0.46}, "standard_errors": {}, "definitions": {"work_of_separation_J_per_m2": "The energy to part the interface into two relaxed slabs, with the film still strained.", "shortest_distance_across_A": "The shortest distance between an atom of the substrate and one of the film.", "contact_potential_eV": "The film's work function less the substrate's, on the bare faces that join."}, "search": ["the learned potential PET-MAD, with D3's dispersion, relaxed 32 placings of 2 pairs of endings, and has a work of separation of 6.15 J/m² for this one", "NbIr₃ ends, before relaxing and in one cell of its face, in NbIr₃, NbIr₃ at 2.2 Å", "TaB₂ ends, before relaxing and in one cell of its face, in Ta, B₂ at 1.7 Å"], "other_endings": ["in the same DFT with TaB₂ ending in B₂, Ta at 1.7 Å, which ranks 0.68 J/m² behind: contact potential +0.91 eV and work of separation 5.22 J/m², with a bare work function of 6.27 eV for TaB₂ and B–Ir nearest across (its joined cell's furthest atom, of Nb, moved 0.29 Å)"], "bonding": "shortest distance across 2.51 Å (Ta–Ir, the film's atom first); contacts within 1.17 times their covalent radii and 0.7 Å of both atoms' shortest: Ta–Ir 26.7 per nm² at 2.51–3.06 Å, Ta–Nb 7.6 per nm² at 2.74–3.24 Å", "structure": {"cell_A": [[5.498, 0.0, 0.0], [-2.749, 4.762, 0.0], [0.0, 0.0, 38.4]], "symbols": "Nb Ir Ir Ir Nb Ir Ir Ir Nb Ir Ir Ir Nb Ir Ir Ir Nb Ir Ir Ir Nb Ir Ir Ir B B Ta B B Ta B B Ta B B Ta B B Ta B B Ta B B Ta B B Ta B B Ta B B Ta B B Ta B B Ta", "substrate_atoms": 24, "positions_from_the_learned_potential_A": [[2.75, 1.59, 6.83], [-1.34, 3.95, 6.85], [0.0, 1.62, 6.85], [1.34, 3.95, 6.85], [-0.0, 3.18, 8.98], [4.12, 0.79, 9.02], [2.75, 3.17, 9.02], [1.38, 0.8, 9.02], [0.0, 0.0, 11.28], [1.37, 2.38, 11.28], [2.75, -0.0, 11.28], [-1.37, 2.38, 11.28], [2.74, 1.6, 13.47], [-1.37, 3.97, 13.51], [-0.01, 1.59, 13.52], [1.37, 3.97, 13.52], [0.04, 3.15, 15.82], [4.1, 0.81, 15.75], [2.78, 3.17, 15.73], [1.39, 0.77, 15.73], [5.39, 0.06, 17.87], [1.46, 2.33, 17.97], [-0.05, 4.74, 18.1], [-1.39, 2.44, 18.11], [2.59, 2.73, 31.57], [1.67, 4.32, 31.56], [-2.0, 4.32, 29.98], [2.59, 2.73, 28.38], [1.67, 4.32, 28.38], [-2.0, 4.32, 26.77], [2.59, 2.73, 25.14], [1.67, 4.32, 25.14], [-2.0, 4.32, 23.51], [2.57, 2.73, 21.88], [1.67, 4.31, 21.89], [-1.93, 4.28, 20.41], [-0.16, 4.32, 31.57], [1.67, 1.14, 31.56], [3.5, 1.14, 29.98], [-0.16, 4.32, 28.38], [1.67, 1.14, 28.38], [3.5, 1.15, 26.77], [-0.16, 4.32, 25.14], [1.67, 1.15, 25.14], [3.5, 1.15, 23.51], [-0.16, 4.32, 21.92], [1.66, 1.16, 21.88], [3.53, 1.13, 20.37], [-0.16, 1.14, 31.57], [-1.08, 2.73, 31.56], [0.75, 2.73, 29.98], [-0.16, 1.14, 28.38], [-1.08, 2.73, 28.38], [0.75, 2.73, 26.77], [-0.16, 1.15, 25.14], [-1.08, 2.73, 25.14], [0.76, 2.73, 23.52], [-0.16, 1.14, 21.89], [-1.08, 2.73, 21.92], [0.68, 2.77, 20.32]], "relaxed_positions_A": [[2.75, 1.59, 6.83], [-1.34, 3.95, 6.85], [0.0, 1.62, 6.85], [1.34, 3.95, 6.85], [-0.0, 3.18, 8.98], [4.12, 0.79, 9.02], [2.75, 3.17, 9.02], [1.38, 0.8, 9.02], [0.0, 0.0, 11.28], [1.37, 2.38, 11.28], [2.75, 0.0, 11.28], [-1.37, 2.38, 11.28], [2.74, 1.59, 13.48], [-1.37, 3.97, 13.51], [-0.01, 1.59, 13.53], [1.37, 3.97, 13.53], [0.02, 3.16, 15.82], [4.09, 0.81, 15.76], [2.76, 3.18, 15.74], [1.38, 0.78, 15.74], [5.41, 0.05, 17.91], [1.42, 2.35, 17.95], [-0.07, 4.76, 18.11], [-1.4, 2.44, 18.11], [2.61, 2.71, 31.57], [1.7, 4.3, 31.56], [-1.97, 4.3, 29.98], [2.61, 2.72, 28.37], [1.7, 4.3, 28.37], [-1.97, 4.3, 26.77], [2.61, 2.72, 25.14], [1.7, 4.3, 25.14], [-1.97, 4.3, 23.54], [2.61, 2.7, 21.87], [1.7, 4.3, 21.88], [-1.88, 4.25, 20.43], [-0.14, 4.3, 31.57], [1.7, 1.12, 31.56], [3.53, 1.12, 29.98], [-0.14, 4.3, 28.37], [1.7, 1.13, 28.37], [3.53, 1.13, 26.77], [-0.14, 4.3, 25.14], [1.7, 1.13, 25.14], [3.53, 1.13, 23.53], [-0.12, 4.31, 21.93], [1.7, 1.14, 21.87], [3.55, 1.12, 20.34], [-0.14, 1.13, 31.57], [-1.05, 2.71, 31.56], [0.78, 2.71, 29.98], [-0.14, 1.13, 28.37], [-1.05, 2.72, 28.37], [0.78, 2.72, 26.77], [-0.14, 1.13, 25.14], [-1.05, 2.72, 25.14], [0.78, 2.71, 23.54], [-0.13, 1.12, 21.88], [-1.05, 2.7, 21.93], [0.69, 2.77, 20.31]], "largest_force_eV_per_A": 0.016}, "run_times": ["structure search with the learned potential PET-MAD and D3 (60 atoms): 159 s on 16 vCPUs (Intel Xeon).", "r²SCAN+rVV10 relaxation of a slab in our DFT code, 5 runs (24 to 60 atoms): 28 to 169 s each on 16 vCPUs (AMD EPYC, Intel Xeon).", "r²SCAN+rVV10 single point of a slab in our DFT code, 5 runs (24 to 60 atoms): 33 to 164 s each on 16 vCPUs (AMD EPYC, Intel Xeon)."]}